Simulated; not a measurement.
{"formula": "ScMgCoPt", "space_group": "F-43m", "property": "a calculation that gave no result", "of": {"calculation": "magnetocrystalline anisotropy", "settings": {"functional": "r2SCAN", "self-consistent": false}}, "method": {"name": "magnetocrystalline anisotropy, for the crystal as relaxed in r²SCAN", "program": "dft"}, "notes": ["The remaining notes are on the crystal's structure and ground state.", "r²SCAN puts the magnetic metals Cr, Fe and Co too low in energy beside many of their compounds, so one that has been made can seem unstable, most of all where that element is among its competing phases.", "r²SCAN can give a metal moments that are too large, or that the real one lacks, and can choose the wrong order."], "caution": "The crystal's structure or ground state is in some doubt; see the notes after the results.", "structure": {"cell": {"a": 6.331}, "sites": [["Sc", "4a", 0, 0, 0], ["Mg", "4b", 0.5, 0.5, 0.5], ["Co", "4c", 0.25, 0.25, 0.25], ["Pt", "4d", 0.75, 0.75, 0.75]], "relaxed_in": "r²SCAN", "starting_structure": "a calculated one from the Alexandria database"}, "ground_state": {"method": "r²SCAN", "program": "dft", "energy_above_hull_meV_per_atom": 73, "magnetic_order": "antiferromagnetic"}, "notes_on_the_results": {"notes": ["The anisotropy is not settled, since the spins' response to spin–orbit coupling comes out unstable. An unstable response may be the method's fault, or the calculated collinear order may be no minimum.", "The remaining notes are on the crystal's structure and ground state.", "In its magnetic order, a distortion strains the crystal by up to 1.3%, which is averaged out in the structure that is given."]}, "run_times": {"this_calculation": ["r²SCAN single point with force-theorem magnetic anisotropy, stopped by an error, 3 runs (16 atoms, 147 k-points, spin-polarised): 45 s to 2.2 min each on 16 vCPUs, summing to 4.1 min."]}}